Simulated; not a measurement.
{"formula": "LaZr4Zn5", "space_group": "P4/mmm", "property": "a calculation that gave no result", "of": {"calculation": "magnetocrystalline anisotropy", "settings": {"functional": "r2SCAN", "self-consistent": false}}, "method": {"name": "magnetocrystalline anisotropy, for the crystal as relaxed in r²SCAN", "program": "dft"}, "caution": "The crystal's structure or ground state is in some doubt; see the notes after the results.", "structure": {"cell": {"a": 3.379, "c": 17.258}, "sites": [["La", "1a", 0, 0, 0], ["Zr", "2g", 0, 0, 0.2154], ["Zr", "2g", 0, 0, 0.4053], ["Zn", "1d", 0.5, 0.5, 0.5], ["Zn", "2h", 0.5, 0.5, 0.1278], ["Zn", "2h", 0.5, 0.5, 0.3109]], "relaxed_in": "r²SCAN", "starting_structure": "a calculated one from the Alexandria database"}, "ground_state": {"method": "r²SCAN", "program": "dft", "energy_above_hull_meV_per_atom": 28, "magnetic_order": "ferromagnetic", "kind_of_order_is_decided_in_this_method": false}, "notes_on_the_results": {"notes": ["The anisotropy is not settled, since the spins' response to spin–orbit coupling could not be solved.", "The remaining notes are on the crystal's structure and ground state.", "The magnetic order is undecided, since the lowest states are too close to rank with confidence. DFT often gives a metal weak moments that the real one lacks, so this one's may not be real."]}, "run_times": {"this_calculation": ["r²SCAN single point with force-theorem magnetic anisotropy, stopped by an error (10 atoms, 363 k-points, spin-polarised): 38 s on 16 vCPUs (AMD EPYC)."]}}